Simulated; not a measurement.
{"formula": "RbK2GdV2O8", "space_group": "P-3m1", "property": "refractive index and optical absorption", "method": {"name": "r²SCAN by independent particles, moved to HSE06's gap, without excitons, local fields, phonons or spin–orbit coupling", "program": "dft", "known_error": "We have no test on magnets, and in our tests on 54 other crystals with direct gaps over 1.2 eV, it missed the refractive index measured below the gap by 3% on average."}, "notes": ["In a magnet one shift for all transitions is crude, and those within an ion's own shell, which colour many such crystals, are missing. r²SCAN misplaces the f levels of Gd, so the transitions from or to them are unreliable.", "The onsets share the error of HSE06's gap. In our tests on 35 oxides of early transition metals to which it gave over 4 eV, HSE06's gap was always wider than the measured one, mostly an edge of absorption, by 1.0 eV on average.", "The remaining notes are on the crystal's structure and ground state.", "In a wide-gap oxide of Ti, V, Nb, Ta, Mo or W, the gap in r²SCAN is typically 0 to 15% below the measured edge of absorption, by our tests.", "r²SCAN can choose the wrong magnetic order, or give one to a crystal that really has none."], "caution": "The crystal's structure or ground state is in some doubt; see the notes after the results.", "structure": {"cell": {"a": 5.979, "c": 7.655}, "sites": [["Rb", "1a", 0, 0, 0], ["K", "2d", "1/3", "2/3", 0.3111], ["Gd", "1b", 0, 0, 0.5], ["V", "2d", "1/3", "2/3", 0.7579], ["O", "2d", "1/3", "2/3", 0.9732], ["O", "6i", 0.1767, 0.8233, 0.6778]], "relaxed_in": "r²SCAN", "starting_structure": "a measured one from the Crystallography Open Database"}, "values": {"refractive_index_at_long_wavelengths": 1.83, "electronic_permittivity": 3.36, "refractive_index_at_589_nm": 1.87, "refractive_index_at_589_nm_by_polarisation": {"across c": 1.85, "along c": 1.92}, "birefringence_at_long_wavelengths": 0.064, "birefringence_at_589_nm": 0.067, "abbe_number": 29, "onset_of_direct_absorption_at_1_per_μm_eV": 5.06, "onset_above_band_gap_eV": 0.12, "onset_of_direct_absorption_at_10_per_μm_eV": 5.33, "direct_absorption_at_589_nm_per_μm": 0, "efficiency_of_an_ideal_solar_cell_0.5_μm_thick_by_direct_absorption_percent": 0.0}, "ground_state": {"method": "r²SCAN", "program": "dft", "energy_above_hull_meV_per_atom": 2, "magnetic_order": "ferromagnetic", "kind_of_order_is_decided_in_this_method": false}, "notes_on_the_results": {"notes": ["Every transition is moved up by 1.21 eV, which makes the least direct gap 5.05 eV, as in HSE06. The band gap in HSE06 is 4.95 eV, and without phonons nothing is absorbed between the two.", "The transition across r²SCAN's least direct gap, at Γ, is weak: its Kane energy 2|p|²/m is 0.58 eV, as a mean over polarisations (0.29 across c and 1.2 along c). Several states lie at each end, and the Kane energy is summed over those at one end. The first transition at that point whose mean Kane energy is 1 eV or more lies 0.19 eV higher.", "The polarisations' onsets lie close together: their spread, from where one reaches 1 per μm to where all do, is 0.04 eV.", "Up to 12 eV, the mean ε₂, smoothed, has 5 peaks, of which the lowest in energy and the most prominent are 4.1 at 5.7 eV, 4.0 at 7.2 eV, 4.0 at 8.3 eV and 4.0 at 9.6 eV.", "The remaining notes are on the crystal's structure and ground state.", "The magnetic order is undecided, since the lowest states are too close to rank with confidence.", "The gap depends on the order: in r²SCAN and on the same k-points, another state, with opposed spins and no net moment, has a gap that is 0.05 eV wider."]}, "run_times": {"this_property": ["HSE06 single point with band energies (14 atoms, 36 k-points, bands at 3 k-points, spin-polarised): 24 s on 16 vCPUs (AMD EPYC).", "r²SCAN single point with independent-particle optics, 2 runs (14 atoms, 288 k-points, spin-polarised): 44 s (1 k-point for the optics, 49 empty bands) and 3.5 min (71 empty bands) on 16 vCPUs (AMD EPYC).", "Together these used 74 vCPU-minutes."]}}